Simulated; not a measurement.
{"formula": "C10H12I4N2Pb", "space_group": "P2_1/c", "property": "electric field gradients and quadrupole couplings", "method": {"name": "r²SCAN+rVV10", "program": "dft", "known_error": "In our tests on 74 crystals, 83 quadrupole couplings of various elements lay typically 10% from the measured ones, and within 25% four times in five, though small ones can be far off."}, "notes": ["The gradients are for atoms at rest. Vzz is the tensor's principal value of largest size. A coupling is the size of eQVzz/h, for the isotope's tabulated quadrupole moment Q (Stone, IAEA, INDC(NDS)-0833, 2021). A site's number counts its element's sites in the structure's order.", "Spin–orbit coupling is left out, which can move the gradients at and beside Pb and I. In our tests it moved some heavy elements' by next to nothing, and Bi's in Bi₂Se₃ by over half.", "We haven't compared a gradient at Pb with measurement, so the known error doesn't cover it.", "Our tests had no ²H, and no ¹⁴N in a molecule. Where water or a CH₃, NH₃ or NH₄ group turns, a measured coupling is an average, and can be far smaller.", "The remaining notes are on the crystal's structure and ground state.", "Without spin–orbit coupling, the gap in r²SCAN+rVV10 of a halide of Tl or Pb is typically about 10% too narrow.", "With spin–orbit coupling a gap in r²SCAN+rVV10 is usually too narrow, so it needn't be nearer the real one than the gap without."], "caution": "Some of these results are doubtful; see the notes after them.", "values": {"sites": {"N": {"Vzz_1e21_V_per_m2": 2.04, "asymmetry": 0.23, "isotope": "14N", "quadrupole_coupling_size_MHz": 1.01, "highest_NQR_line_MHz": 0.815}, "H1": {"Vzz_1e21_V_per_m2": 3.09, "asymmetry": 0.05, "isotope": "2H", "quadrupole_coupling_size_MHz": 0.214, "highest_NQR_line_MHz": 0.163}, "H2": {"Vzz_1e21_V_per_m2": 2.81, "asymmetry": 0.08, "isotope": "2H", "quadrupole_coupling_size_MHz": 0.194, "highest_NQR_line_MHz": 0.149}, "H3": {"Vzz_1e21_V_per_m2": 2.44, "asymmetry": 0.03, "isotope": "2H", "quadrupole_coupling_size_MHz": 0.169, "highest_NQR_line_MHz": 0.128}, "H4": {"Vzz_1e21_V_per_m2": 2.49, "asymmetry": 0.03, "isotope": "2H", "quadrupole_coupling_size_MHz": 0.172, "highest_NQR_line_MHz": 0.13}, "H5": {"Vzz_1e21_V_per_m2": 2.9, "asymmetry": 0.06, "isotope": "2H", "quadrupole_coupling_size_MHz": 0.2, "highest_NQR_line_MHz": 0.153}, "H6": {"Vzz_1e21_V_per_m2": 2.87, "asymmetry": 0.1, "isotope": "2H", "quadrupole_coupling_size_MHz": 0.199, "highest_NQR_line_MHz": 0.154}, "Pb": {"Vzz_1e21_V_per_m2": -17.2, "asymmetry": 0.18}, "C1": {"Vzz_1e21_V_per_m2": 2.94, "asymmetry": 0.13}, "C2": {"Vzz_1e21_V_per_m2": -3.01, "asymmetry": 0.91}, "C3": {"Vzz_1e21_V_per_m2": 3.09, "asymmetry": 0.2}, "C4": {"Vzz_1e21_V_per_m2": 2.29, "asymmetry": 0.27}, "C5": {"Vzz_1e21_V_per_m2": 2.69, "asymmetry": 0.35}, "I1": {"Vzz_1e21_V_per_m2": 29.0, "asymmetry": 0.38, "Vzz_axis": "at 72° to the line to its nearest atom, an H", "isotope": "127I", "quadrupole_coupling_size_MHz": 482, "highest_NQR_line_MHz": 141}, "I2": {"Vzz_1e21_V_per_m2": 11.8, "asymmetry": 0.34, "Vzz_axis": "at 86° to the line to its nearest atom, an H", "isotope": "127I", "quadrupole_coupling_size_MHz": 197, "highest_NQR_line_MHz": 57.9}}}, "structure": {"cell": {"a": 10.997, "b": 8.97, "c": 8.735, "beta": 90.28}, "sites": [["N", "4e", 0.2404, 0.0985, 0.4063], ["H", "4e", 0.1546, 0.065, 0.4363], ["H", "4e", 0.1999, 0.6093, 0.1159], ["H", "4e", 0.2474, 0.2127, 0.4307], ["H", "4e", 0.2486, 0.0846, 0.2879], ["H", "4e", 0.3545, 0.754, 0.2591], ["H", "4e", 0.429, 0.2161, 0.2877], ["Pb", "2a", 0, 0, 0], ["C", "4e", 0.2958, 0.5905, 0.0947], ["C", "4e", 0.3322, 0.0133, 0.4898], ["C", "4e", 0.3838, 0.6729, 0.1754], ["C", "4e", 0.456, 0.0429, 0.4585], ["C", "4e", 0.4949, 0.1505, 0.351], ["I", "4e", 0.0084, 0.6857, 0.8167], ["I", "4e", 0.2884, 0.0332, 0.0145]], "relaxed_in": "r²SCAN+rVV10", "starting_structure": "a measured one from the Crystallography Open Database"}, "ground_state": {"method": "r²SCAN+rVV10", "program": "dft", "energy_above_hull_meV_per_atom": 130, "magnetic_order": "none"}, "notes_on_the_results": {"notes": ["By Löwdin's projections, I1's p orbital along the axis of Vzz holds 1.64 electrons, and the two across it 1.92 each on average; I2's p orbital along the axis of Vzz holds 1.75 electrons, and the two across it 1.86 each on average. These counts move charge from anions to cations, so they compare only between sites with like neighbours, and to about 0.03 electron. In our tests such counts followed large changes of a gradient, but not always those of about 10%.", "Where the asymmetry is near 1, Vzz's sign and axis say little.", "The remaining notes are on the crystal's structure and ground state.", "The ground state's band edges weren't searched for again with spin–orbit coupling, so its gap with that may be too wide."]}, "run_times": {"this_property": ["r²SCAN+rVV10 single point with electric field gradients (58 atoms, 54 k-points): 25 s on 16 vCPUs (AMD EPYC).", "r²SCAN+rVV10 single point (58 atoms, 54 k-points): 49 s on 16 vCPUs (AMD EPYC).", "Together these used 20 vCPU-minutes."]}}